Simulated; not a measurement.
{"formula": "BaZrSeS2", "space_group": "P4/mmm", "property": "dielectric response", "method": {"name": "r²SCAN perturbation theory for the field, and r²SCAN+rVV10 finite displacements for the vibrations, at 0 K", "program": "dft", "known_error": "In our tests against measurements, in r²SCAN, electronic permittivities over 5, in transition metals' compounds, were typically 16% too high (12 crystals)."}, "notes": ["In our tests on crystals that have gaps under 1.5 eV and no Pb or Bi, the electronic permittivity was up to 40% off.", "The indices and the reflectance, at normal incidence, hold well below the gap and above the vibrations, and the polarisability is by Clausius and Mossotti's relation. A single permittivity is a mean over directions, and the single index and the reflectance follow from the mean electronic permittivity. The principal indices are listed lowest first, and the birefringence is their spread.", "Tensors have x along a and y in the plane of a and b, and a Born tensor is that of the atom at its site's listed position, with a row for each direction of the field.", "The listed frequencies are harmonic, at Γ and transverse, with each degenerate set given once, and a negative one is imaginary. Stability away from Γ wasn't calculated."], "caution": "Some of these results are doubtful; see the notes after them.", "values": {"static_permittivity": null, "electronic_permittivity": 9.21, "ionic_permittivity": null, "refractive_index": 3.04, "principal_refractive_indices": [3.035, 3.035, 3.036], "birefringence": 0.001, "reflectance_below_the_gap": 0.254, "electronic_polarisability_Å3_per_formula_unit": 23.1, "static_permittivity_tensor": null, "electronic_permittivity_tensor": [[9.21, 0, 0], [0, 9.21, 0], [0, 0, 9.22]], "born_charges_e": [{"site": "Ba", "mean": 2.9, "tensor": [[2.93, 0, 0], [0, 2.93, 0], [0, 0, 2.84]]}, {"site": "Zr", "mean": 8.29, "tensor": [[8.51, 0, 0], [0, 8.51, 0], [0, 0, 7.86]]}, {"site": "Se", "mean": -3.55, "tensor": [[-2.31, 0, 0], [0, -2.31, 0], [0, 0, -6.04]]}, {"site": "S", "mean": -3.82, "tensor": [[-7.0, 0, 0], [0, -2.15, 0], [0, 0, -2.33]]}], "infrared_active_frequencies_cm-1": [-30, 25, 37, 73, 74, 238, 325], "permittivity_that_each_adds": null, "other_optical_frequencies_cm-1": [47], "highest_polar_longitudinal_frequency_cm-1": 431}, "structure": {"cell": {"a": 5.002, "c": 5.273}, "sites": [["Ba", "1a", 0, 0, 0], ["Zr", "1d", 0.5, 0.5, 0.5], ["Se", "1c", 0.5, 0.5, 0], ["S", "2e", 0, 0.5, 0.5]], "relaxed_in": "r²SCAN+rVV10", "starting_structure": "a calculated one from the Alexandria database"}, "ground_state": {"method": "r²SCAN+rVV10", "program": "dft", "energy_above_hull_meV_per_atom": 59, "magnetic_order": "none"}, "notes_on_the_results": {"notes": ["The least direct gap is only 0.97 eV in r²SCAN+rVV10, whose gaps are usually too narrow, so the electronic permittivity and the figures that grow with it may be too large. In our tests r²SCAN's ε∞ was 7% above measurement in GaAs, but 29% in Cu₂O, whose band edge has d states.", "The static permittivity is too unsure to count as a result. A vibration at Γ is imaginary, at 30i cm⁻¹, so in r²SCAN+rVV10 the crystal would distort, unless zero-point motion or heat holds it. The ions' response holds only at a minimum. Moving the atoms along the vibration at 30i cm⁻¹ would lower the space group to P4mm. From the electrons and the real vibrations alone, the static permittivity would be 673 in the plane of a and b and 63.9 along c, with a mean of 470. That leaves out a polar vibration that came out imaginary or at zero, so a real crystal's value may be far higher for a field along that vibration's dipole.", "The lowest optical vibration's kinetic energy is 54% Ba, 33% S and 12% Se, and the highest one's 92% S.", "The structure's symmetry forbids piezoelectricity.", "The remaining notes are on the crystal's structure and ground state.", "At its size, the gap in r²SCAN+rVV10 is typically 20 to 40% too narrow, by our tests, and can be under half the real one."]}, "run_times": {"this_property": ["r²SCAN+rVV10 finite-difference Γ-point phonons with their ground state, 2 runs (5 atoms): 10 s (180 k-points) and 22 s (686 k-points) on 16 vCPUs (AMD EPYC).", "r²SCAN DFPT permittivity and Born charges with their ground state (5 atoms, 180 k-points, 1,210-point k-mesh for the density and further k-points of its own for the field's response): 69 s on 4 vCPUs (Intel Xeon).", "Together these used 13 vCPU-minutes."]}}